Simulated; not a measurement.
{"formula": "CuNb3O8", "space_group": "P2_1/c", "property": "band gap under pressure", "method": {"name": "r²SCAN, from cells of slightly less and more volume with the shape and atoms relaxed, at 0 K", "program": "dft", "known_error": "In our tests of r²SCAN on nine mostly stiff crystals without moments, the gap's dE/d ln V was on average 1.0 eV from the measured one and its dE/dP 7 meV per GPa, though a soft crystal's error per GPa can be many times that."}, "notes": ["The remaining notes are on the crystal's structure and ground state.", "r²SCAN binds monovalent Cu in oxides too weakly against divalent Cu and the metal, by about 0.1 eV for each Cu atom in our test against measurement. So it makes Cu₂O unstable against CuO and Cu, though the real one is stable.", "r²SCAN puts Cu's and Ag's filled d levels too high, so such a compound's gap is typically 0.8 to 1.5 eV too narrow, and can close."], "caution": "Some of these results are doubtful; see the notes after them.", "structure": {"cell": {"a": 7.523, "b": 5.047, "c": 15.314, "beta": 107.35}, "sites": [["Cu", "4e", 0.2409, 0.244, 0.0801], ["Nb", "4e", 0.0164, 0.7448, 0.1645], ["Nb", "4e", 0.2478, 0.7494, 0.4242], ["Nb", "4e", 0.4911, 0.2378, 0.3324], ["O", "4e", 0.0032, 0.0692, 0.0987], ["O", "4e", 0.0849, 0.581, 0.7844], ["O", "4e", 0.1475, 0.0734, 0.4527], ["O", "4e", 0.2349, 0.6025, 0.1549], ["O", "4e", 0.2782, 0.0781, 0.8452], ["O", "4e", 0.3507, 0.6028, 0.5387], ["O", "4e", 0.416, 0.0724, 0.2182], ["O", "4e", 0.4585, 0.5737, 0.8995]], "relaxed_in": "r²SCAN", "starting_structure": "a calculated one from the Materials Project"}, "values": {"gap_slope_with_pressure_meV_per_GPa": null, "gap_slope_with_log_volume_eV": null, "least_direct_gap_slope_with_log_volume_eV": null, "hydrostatic_bulk_modulus_GPa": 138}, "ground_state": {"method": "r²SCAN", "program": "dft", "energy_above_hull_meV_per_atom": 18, "band_gap_eV": 0.85, "magnetic_order": "none"}, "notes_on_the_results": {"notes": ["With 2% less and more volume (steps of 0.02 in ln V), and the shape and atoms relaxed, the pressure changes by +2.97 and −2.56 GPa, which is a bulk modulus of 138 GPa. Each 1% of volume changes a by 0.41%, b by 0.18% and c by 0.37%, and the angles too.", "The r²SCAN gap changes by +9 meV when squeezed and by +4 meV when stretched. Those make no single slope. The squeezed side alone gives a dE/d ln V of −0.45 eV and the stretched side 0.20, and neither counts as a result.", "The least direct gap changes by +15 meV when squeezed and by −3 meV when stretched. Those make no single slope. The squeezed side alone gives a dE/d ln V of −0.76 eV and the stretched side −0.17, and neither counts as a result."]}, "run_times": {"this_property": ["r²SCAN relaxation in a fixed cell, 9 runs (48 atoms, 64 k-points): from 61 s (5 steps) to 1.8 min (7 steps) on 16 vCPUs (AMD EPYC), summing to 12 min.", "r²SCAN single point with band energies, 3 runs (48 atoms, bands at 38 k-points): from 29 s to 32 s (both of those: 48 k-points) on 16 vCPUs (AMD EPYC), summing to 92 s.", "Together these used 3.7 vCPU-hours."]}}